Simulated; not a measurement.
{"formula": "Sr3CrSbO7", "space_group": "I4mm", "property": "orbital make-up of the electronic states", "method": {"name": "r²SCAN+U (U = 1 eV on Cr), with Löwdin's projections of the states", "program": "our DFT code", "known_error": "In our tests on eleven compounds of Cr to Ni, VASP's U, which acts on other orbitals than our DFT code's, gave the d states 1 to 9 points more of the valence edge, in one made the lowest empty state another band's, and moved the d states' centre up by up to 0.4 eV and the anion's p down by up to 0.6 in the five where those were compared, while another choice of orbitals often changes a share by 10 to 60% of itself."}, "notes": ["Our DFT code projects the states on free atoms' orbitals, made orthogonal by Löwdin's method, and our own script averages over energy, so counts and shares are approximate.", "A shell's centre is the mean energy of the middle 80% of its filled states, over all its element's atoms, and its marks are the means around their 10% and 90% points. Its count includes its share of the bonds, so a formally empty shell has one too.", "What a shell has below the lowest energy that is counted, as in the 2s bands of N, O and F, is left out, so its count can be short.", "Energies are from the valence-band top, and states are counted down to −12 eV, or −17 for Sb 5s. A shell may have gaps between its marks, so its centre is a mean and needn't be a level. Weight in a distant band can pull a mark far out, and the centre too.", "The U lowers the filled states of the shell that it acts on and raises the empty ones, so these figures depend on its size.", "The shares of the highest filled and the lowest empty state are means over any states that are degenerate with them. Those within 0.3 eV can differ, since a flatter band nearby can outweigh that state.", "The rest of the states lies in shells that aren't named, such as most elements' outer s, or in no orbital, as between the atoms. Most metals' empty p shells aren't projected on, so their neighbours' counts and shares take in part of that weight.", "The empty d shell of Sr is projected on for the shares, and not for the counts.", "The d shell of Sr is wide enough to take in part of the neighbours' states, so its weight in the filled states can be too high.", "These states are calculated without spin–orbit coupling, which would split Sb 5p.", "The remaining notes are on the crystal's structure and ground state.", "In our tests on oxides, the gap in r²SCAN with a U missed measured ones by 0.5 eV on average, and was about as often too wide as too narrow.", "r²SCAN+U can choose the wrong magnetic order, or give one to a crystal that really has none."], "values": {"filled_shells": {"Cr 3d": {"electrons_per_atom": 4.1, "centre_eV": -2.45, "lower_mark_eV": -4.7, "upper_mark_eV": -0.3}, "Sb 5s": {"electrons_per_atom": 0.6, "centre_eV": -10.45, "lower_mark_eV": -12.2, "upper_mark_eV": -6.2}, "Sb 5p": {"electrons_per_atom": 1.0, "centre_eV": -7.25, "lower_mark_eV": -9.9, "upper_mark_eV": -4.7}, "O 2p": {"electrons_per_atom": 5.2, "centre_eV": -3.75, "lower_mark_eV": -6.4, "upper_mark_eV": -1.8}}, "shares_within_0.3_eV_of_the_valence_band_top_percent": {"Cr 3d": 56, "O 2p": 38, "Sr 4d": 4, "the rest": 2}, "shares_within_0.3_eV_of_the_conduction_band_bottom_percent": {"Sb 5s": 35, "O 2p": 35, "Cr 3d": 4, "Sr 4d": 2, "Sb 5p": 1, "the rest": 23}, "shares_of_the_highest_filled_state_percent": {"Cr 3d": 56, "O 2p": 38, "Sr 4d": 4, "the rest": 1}, "shares_of_the_lowest_empty_state_percent": {"Sb 5s": 34, "O 2p": 32, "Cr 3d": 5, "Sr 4d": 1, "the rest": 28}}, "structure": {"cell": {"a": 3.942, "c": 20.743}, "sites": [["Sr", "2a", 0, 0, 0], ["Sr", "2a", 0, 0, 0.1628], ["Sr", "2a", 0, 0, 0.3712], ["Cr", "2a", 0, 0, 0.5773], ["Sb", "2a", 0, 0, 0.7765], ["O", "2a", 0, 0, 0.483], ["O", "2a", 0, 0, 0.6845], ["O", "2a", 0, 0, 0.8719], ["O", "4b", 0, 0.5, 0.0828], ["O", "4b", 0, 0.5, 0.2808]], "relaxed_in": "r²SCAN+U (U = 1 eV on Cr)", "starting_structure": "a calculated one, made by putting other elements into a structure from the Materials Project or the Crystallography Open Database and relaxing it with the learned potential PET-OMat"}, "ground_state": {"method": "r²SCAN+U", "program": "our DFT code", "energy_above_hull_meV_per_atom": 22, "magnetic_order": "antiferromagnetic"}, "run_times": {"this_property": ["Our DFT code, r²SCAN+U single point with density of states, 2 runs (24 atoms, 6×6×6 k-mesh, 1,210-point k-mesh for the density of states, spin-polarised): 4.0 to 4.5 min each on 16 vCPUs (AMD EPYC).", "Of these, the runs added for the analysis of the shells (methods run: r²SCAN+U) used 72 vCPU-minutes.", "Of these, the runs added for the analysis of the band edges (methods run: r²SCAN+U) used 64 vCPU-minutes.", "A calculation may also rest on runs that weren't added for it."]}}